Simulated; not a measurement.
{"formula": "YAu3", "space_group": "Pmmn", "property": "relaxed structure and ground state", "method": {"name": "MS2", "program": "VASP 6.6.1", "in_general": "The crystal is relaxed with density functional theory in VASP, a plane-wave PAW code, using MS2, a meta-GGA functional, with spin. DFT starts from a learned potential's guess (PET-MAD or PET-OMat) where that lies near the starting structure, and from the starting structure too where the guess goes far. A few collinear magnetic orders are tried wherever a moment survives, and the relaxation keeps the starting symmetry unless such an order lowers it. All this is at 0 K, for perfectly ordered crystals, without zero-point energy, spin–orbit coupling, a Hubbard U or long-range dispersion forces. VASP gives the energies, forces and stresses, and our own optimiser moves the atoms and the cell, with the stress corrected for the finite cutoff. In our tests, runs on one structure settled in states up to 0.17 eV per atom apart, and volumes were up to 8% too small."}, "values": {"volume_Å3_per_atom": 19.24, "density_g_per_cm3": 14.67, "formation_energy_eV_per_atom": -0.71, "band_gap_eV": 0.0, "magnetic_order": "none"}, "structure": {"origin_choice": 2, "cell": {"a": 4.973, "b": 6.072, "c": 5.096}, "sites": [["Y", "2a", 0.25, 0.25, 0.1548], ["Au", "2b", 0.25, 0.75, 0.1709], ["Au", "4e", 0.25, 0.5077, 0.6595]], "relaxed_in": "MS2", "starting_structure": "a calculated one from the Materials Project", "before_relaxation": {"space_group": "Pmmn", "origin_choice": 2, "cell": {"a": 5, "b": 6.228, "c": 5.103}, "sites": [["Y", "2a", 0.25, 0.25, 0.1555], ["Au", "2b", 0.25, 0.75, 0.1691], ["Au", "4e", 0.25, 0.5077, 0.6614]]}}, "notes_on_the_results": {"notes": ["Relaxed YAu₃: space group Pmmn, 8 atoms in the primitive cell, 19.24 Å³ per atom, 14.67 g/cm³", "Neighbours: Y has 12 Au at 2.97 to 3.04 Å [anticuboctahedron]. Au1 has 8 Au (2 at 2.89, 2 at 2.99 and 4 at 3.06 Å) and 4 Y (2 at 2.99 and 2 at 3.04 Å) [anticuboctahedron]. Au2 has 8 Au at 2.89 to 3.13 Å and 4 Y (1 at 2.97, 1 at 3.01 and 2 at 3.04 Å) [anticuboctahedron].", "Formation energy: −0.710 eV per atom, from hcp Y (space group P6_3/mmc, ferromagnetic in MS2, unlike the real metal) and fcc Au (space group Fm-3m).", "Magnetism: no moments. No lower state came from starting with parallel spins.", "Band gap (MS2): none, so it is a metal. The density of states at the Fermi level, averaged over about 0.1 eV, is 0.33 per eV per atom."]}, "run_times": {"this_calculation": ["VASP, MS2 single point, 3 runs (8 atoms, light settings): from 3.4 min (150 k-points) to 8.2 min (150 k-points, spin-polarised) on 4 vCPUs, summing to 15 min.", "VASP, MS2 single point (8 atoms, 300 k-points): 4.6 min on 16 vCPUs (AMD EPYC).", "The learned potential PET-OMat, finite-difference Hessian to precondition DFT's relaxation, 2 runs (8 atoms): 7 to 9 s each on 4 vCPUs (AMD EPYC).", "VASP, MS2 relaxation, 2 runs (8 atoms): 5.5 min (300 k-points, 3 steps) and 17 min (120 k-points, 4 steps) on 16 vCPUs.", "VASP, MS2 single point with band energies (8 atoms, 300 k-points, bands at 170 k-points): 34 min on 16 vCPUs (AMD EPYC).", "Together these used 17 vCPU-hours."]}}